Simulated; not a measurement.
{"formula": "MgVRu2", "space_group": "P4/mmm", "property": "plasma frequency and Fermi velocity", "method": {"name": "r²SCAN", "program": "The DFT code and BoltzTraP2 26.3.1", "known_error": "In our tests on 28 metals, its plasma frequencies missed the measured ones by 13% in the median and were mostly too high, most of all in the magnets Fe and FeSn, at 1.7 and 2.6 times the measured."}, "notes": ["BoltzTraP2 interpolated the bands from 798 irreducible k-points. The sums over the Fermi surface are at 300 K, without spin–orbit coupling. The plasma frequency is Drude's, unscreened. All electrons are taken to have one mean free path λ, which isn't calculated. Correlations that make electrons heavier are left out."], "structure": {"cell": {"a": 2.998, "c": 6.261}, "sites": [["Mg", "1a", 0, 0, 0], ["V", "1b", 0, 0, 0.5], ["Ru", "2h", 0.5, 0.5, 0.2733]], "relaxed_in": "r²SCAN", "starting_structure": "a calculated one from the Alexandria database"}, "values": {"plasma_frequency_eV": 5.06, "rms_fermi_velocity_1e5_m_per_s": 4.71, "resistivity_times_mean_free_path_1e-16_ohm_m2": 10.0, "lowest_plasma_frequency_eV": 3.56, "highest_plasma_frequency_eV": 5.66, "resistivity_times_mean_free_path_along_best_axis_1e-16_ohm_m2": 8.38, "resistivity_times_mean_free_path_along_worst_axis_1e-16_ohm_m2": 16.5}, "ground_state": {"method": "r²SCAN", "program": "dft", "energy_above_hull_meV_per_atom": 27, "magnetic_order": "none"}, "notes_on_the_results": {"notes": ["The plasma frequency is 5.66 eV in the ab plane and 3.56 along c, with a root mean square of 5.06. On their own k-mesh, these sums have 0.62 states per eV and atom at the Fermi level.", "The resistivity times λ is 8.38 × 10⁻¹⁶ Ω m² in the ab plane and 16.5 along c, with a harmonic mean of 10.0."]}, "run_times": {"this_property": ["r²SCAN single point with band energies, 5 runs (4 atoms, 810 k-points): from 9 s (bands at 320 k-points) to 16 s (bands at 312 k-points) on 4 vCPUs, summing to 66 s.", "BoltzTraP2, band interpolation and Boltzmann transport, 3 runs (4 atoms, 5 bands): from 10 s (126 irreducible k-points) to 14 s (798 irreducible k-points) on 4 vCPUs (Intel Xeon), summing to 36 s.", "Together these used 6.8 vCPU-minutes."]}}